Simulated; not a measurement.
{"formula": "HgBiSb", "space_group": "C2/m", "property": "electric field gradients and quadrupole couplings", "method": {"name": "r²SCAN+rVV10", "program": "dft", "known_error": "These runs use's own PAW data, which differ from the ground state's."}, "notes": ["Spin–orbit coupling is left out, which can move the gradients at and beside Hg, Bi and Sb. In our tests it moved some heavy elements' by next to nothing, and Bi's in Bi₂Se₃ by over half.", "We haven't compared a gradient at Hg with measurement, so the known error doesn't cover it."], "caution": "Some of these results are doubtful; see the notes after them.", "structure": {"cell": {"a": 6.333, "b": 6.272, "c": 9.143, "beta": 91.08}, "sites": [["Hg", "4i", 0.2505, 0, 0.0137], ["Bi", "4i", 0.2221, 0, 0.6798], ["Sb", "4i", 0.2519, 0, 0.3338]], "relaxed_in": "r²SCAN+rVV10", "starting_structure": "a calculated one from the Alexandria database"}, "values": {"sites": {"Hg": {"Vzz_1e21_V_per_m2": -26.0, "asymmetry": 0.05, "isotope": "201Hg", "quadrupole_coupling_size_MHz": 244, "highest_NQR_line_MHz": 122}, "Bi": {"Vzz_1e21_V_per_m2": -7.95, "asymmetry": 0.29, "Vzz_axis": "at 65° to its shortest bond (to Sb)", "isotope": "209Bi", "quadrupole_coupling_size_MHz": 81.2, "highest_NQR_line_MHz": 13.4}, "Sb": {"Vzz_1e21_V_per_m2": 3.5, "asymmetry": 0.1, "isotope": "121Sb", "quadrupole_coupling_size_MHz": 46.0, "highest_NQR_line_MHz": 13.8}}}, "ground_state": {"method": "r²SCAN+rVV10", "program": "dft", "energy_above_hull_meV_per_atom": null, "magnetic_order": "none"}, "notes_on_the_results": {"notes": ["The gradients are for atoms at rest. Vzz is the tensor's principal value of largest size. A coupling is the size of eQVzz/h, for the isotope's tabulated quadrupole moment Q (Stone, IAEA, INDC(NDS)-0833, 2021, and for Bi arXiv:2503.19488).", "By Löwdin's projections in the DFT code, Bi's p orbital along the axis of Vzz holds 1.11 electrons, and the two across it 0.98 each on average. These counts move charge from anions to cations, so they compare only between sites with like neighbours, and to about 0.03 electron. In our tests an imbalance of under 0.2 electron followed the gradient poorly.", "At Hg and Sb, a coarser mesh of k-points may change the gradient by up to a quarter, or by 0.04 × 10²¹ V/m² where it is small."]}, "run_times": {"this_property": ["r²SCAN+rVV10 single point with electric field gradients (6 atoms, 2,268 k-points): 47 s on 16 vCPUs (Intel Xeon).", "r²SCAN+rVV10 single point with electric field gradients on a coarser k-mesh as a check (6 atoms, 980 k-points): 86 s on 4 vCPUs (Intel Xeon).", "r²SCAN+rVV10 single point (6 atoms, 512 k-points): 11 s on 16 vCPUs (AMD EPYC).", "Together these used 21 vCPU-minutes."]}}